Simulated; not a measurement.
{"formula": "LaAl3Ge2", "space_group": "P6_3/mmc", "property": "relaxed structure and formation energy", "method": {"name": "r²SCAN", "program": "dft", "known_error": "On alloys and other crystals with few anions or none in our tests, it missed measured formation enthalpies by 0.05 eV per atom and volumes by 1.5% on average. Its competing phases and elements may have used any of our builds. Put on one zero, their energies agreed within 0.13 meV per atom in nine of ten, but about one magnetic run in fifty ended in another state."}, "notes": ["A learned potential took the relaxation's first steps, and DFT finished it. No distortion of lower symmetry was looked for, except any that an order of spins or orbitals brings, so the crystal may be unstable against one.", "The hull is built from a list of measured and predicted phases of these elements, in the same method. Most of those were relaxed by a learned potential and then loosely by DFT, which in a few left the potential's cell as it was.", "The states at the Fermi level are averaged over about 0.1 eV.", "A label such as Al1 counts that element's sites, in the structure's order.", "The formation energy is relative to double hcp La, fcc Al and diamond Ge.", "Our list of phases has no other structure of this formula, so none was compared."], "values": {"formation_energy_eV_per_atom": -0.345, "energy_above_hull_meV_per_atom": 112, "cohesive_energy_eV_per_atom": 4.09, "band_gap_eV": 0.0, "states_at_fermi_level_per_eV_per_atom": 0.38, "unenhanced_sommerfeld_coefficient_mJ_per_K2_per_mol_of_atoms": 0.89, "density_g_per_cm3": 5.04, "volume_Å3_per_atom": 20.05, "magnetic_order": "none", "dimensions_of_bonding": 3, "is_polar": false, "nearest_neighbours_Å": {"Al–Ge": 2.6, "Al–Al": 2.88, "La–Ge": 3.26}, "neighbours": {"La": "6 Ge at 3.26 Å and 8 Al (2 at 3.35 and 6 at 3.41 Å)", "Al1": "6 Al at 2.88 Å, 6 Ge at 2.99 Å and 2 La at 3.35 Å", "Al2": "4 Ge (1 at 2.60 and 3 at 2.64 Å), 3 Al at 2.88 Å and 3 La at 3.41 Å", "Ge": "7 Al (1 at 2.60, 3 at 2.64 and 3 at 2.99 Å) and 3 La at 3.26 Å"}, "shortest_distances_of_other_pairs_Å": {"Ge–Ge": 3.85}, "lowest_mixture_of_other_formulas": [{"formula": "LaAl2Ge2", "space_group": "P-3m1", "share_of_atoms": 0.833, "formation_energy_eV_per_atom": -0.549, "structure_is_from": "the Materials Project"}, {"formula": "Al", "share_of_atoms": 0.167}], "energy_above_that_mixture_meV_per_atom": 112}, "structure": {"cell": {"a": 4.556, "c": 13.386}, "sites": [["La", "2b", 0, 0, 0.25], ["Al", "2a", 0, 0, 0], ["Al", "4f", "1/3", "2/3", 0.0879], ["Ge", "4f", "1/3", "2/3", 0.6063]], "relaxed_in": "r²SCAN", "before_relaxation": {"source": "a calculated one from the Alexandria database", "space_group": "P6_3/mmc", "cell": {"a": 4.586, "c": 13.324}, "sites": [["La", "2b", 0, 0, 0.25], ["Al", "2a", 0, 0, 0], ["Al", "4f", "1/3", "2/3", 0.0917], ["Ge", "4f", "1/3", "2/3", 0.6069]]}}, "notes_on_the_results": {"notes": ["No moments survive from a start with parallel spins."]}, "run_times": {"relaxation_and_ground_state": ["The learned potential PET-MAD, first guess at the structure, which DFT may not use (12 atoms): 10 s on 4 vCPUs (Intel Xeon).", "r²SCAN single point, 4 runs (12 atoms): from 8 s (484 k-points) to 15 s (50 k-points, spin-polarised) on 4 vCPUs (AMD EPYC), summing to 45 s.", "r²SCAN relaxation, 2 runs (12 atoms): 8 s (192 k-points, 6 steps) and 8 s (484 k-points, 3 steps) on 16 vCPUs (AMD EPYC).", "r²SCAN single point with band energies (12 atoms, 243 k-points, bands at 101 k-points): 8 s on 16 vCPUs (AMD EPYC).", "Together these used 10 vCPU-minutes."]}}